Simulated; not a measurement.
{"formula": "Ag2CdGeTe4", "space_group": "I-42m", "property": "effective masses", "method": {"name": "r²SCAN+rVV10 without spin–orbit coupling or phonons, as the bare bands' conductivity masses, averaged over each edge's carriers at 300 K", "program": "The DFT code and BoltzTraP2 26.3.1", "known_error": "Our tests don't cover masses that fail their checks, or that are from a gap under 0.1 eV."}, "notes": ["Carrier masses, by BoltzTraP2 on the DFT code's bands in r²SCAN+rVV10 without spin–orbit coupling, whose gap is 0.10 eV. They are averaged over the carriers in all of a band edge's valleys at 300 K, with one relaxation time. The figures in these notes are only a guide, and aren't given as values.", "The remaining notes are on the crystal's structure and ground state.", "r²SCAN+rVV10 puts Cu's and Ag's filled d levels too high, so such a compound's gap is typically 0.6 to 1.1 eV too narrow, and can close."], "caution": "Some of these results are doubtful; see the notes after them.", "structure": {"cell": {"a": 6.323, "c": 12.663}, "sites": [["Ag", "4d", 0, 0.5, 0.25], ["Cd", "2a", 0, 0, 0], ["Ge", "2b", 0, 0, 0.5], ["Te", "8i", 0.2335, 0.2335, 0.3756]], "relaxed_in": "r²SCAN+rVV10", "starting_structure": "a calculated one from the Open Quantum Materials Database"}, "values": {"electron_mass_mₑ": null, "hole_mass_mₑ": null}, "ground_state": {"method": "r²SCAN+rVV10", "program": "dft", "energy_above_hull_meV_per_atom": 12, "magnetic_order": "none"}, "notes_on_the_results": {"notes": ["Electrons, whose edge lies at Γ: 0.040 mₑ in the ab plane and 0.056 along c, with a harmonic mean of 0.045. Their density-of-states mass, with all bands and valleys, is 0.034 mₑ. At the edge's own wavevector, the next band lies 1.72 eV higher. Among the states within 0.1 eV of the edge, that vertical distance falls to about 1.62 eV.", "Holes, whose edge lies at Γ: 0.44 mₑ in the ab plane and 0.45 along c, with a harmonic mean of 0.44. Their density-of-states mass, with all bands and valleys, is 0.94 mₑ. Two bands meet at the edge.", "With a gap under 0.1 eV the masses are unsure, since a slight error in the levels could close it, or change a light mass greatly."]}, "run_times": {"this_property": ["r²SCAN+rVV10 single point with band energies (8 atoms, 200 k-points, bands at 27 k-points): 27 s on 4 vCPUs (AMD EPYC).", "r²SCAN+rVV10 single point with band energies, 5 runs (8 atoms, 200 k-points): from 18 s (bands at 119 k-points) to 28 s (bands at 320 k-points) on 16 vCPUs (AMD EPYC), summing to 1.9 min.", "BoltzTraP2, band interpolation and Boltzmann transport (8 atoms, 4 bands, 619 irreducible k-points): 13 s on 4 vCPUs (AMD EPYC).", "Together these used 33 vCPU-minutes."]}}